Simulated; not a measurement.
{"formula": "Y2MgAu4Zn3", "space_group": "P-4m2", "property": "plasma frequency and Fermi velocity", "method": {"name": "r²SCAN", "program": "The DFT code and BoltzTraP2 26.3.1", "known_error": "In our tests on 28 metals, its plasma frequencies missed the measured ones by 13% in the median and were mostly too high, most of all in the magnets Fe and FeSn, at 1.7 and 2.6 times the measured."}, "notes": ["BoltzTraP2 interpolated the bands from 654 irreducible k-points. The sums over the Fermi surface are at 300 K, without spin–orbit coupling. The plasma frequency is Drude's, unscreened. All electrons are taken to have one mean free path λ, which isn't calculated. Correlations that make electrons heavier are left out."], "values": {"plasma_frequency_eV": 5.48, "rms_fermi_velocity_1e5_m_per_s": 7.03, "resistivity_times_mean_free_path_1e-16_ohm_m2": 11.9, "lowest_plasma_frequency_eV": 4.3, "highest_plasma_frequency_eV": 5.99, "resistivity_times_mean_free_path_along_best_axis_1e-16_ohm_m2": 10.1, "resistivity_times_mean_free_path_along_worst_axis_1e-16_ohm_m2": 18.5}, "structure": {"cell": {"a": 4.127, "c": 11.576}, "sites": [["Y", "2g", 0, 0.5, 0.259], ["Mg", "1a", 0, 0, 0], ["Au", "1c", 0.5, 0.5, 0.5], ["Au", "1d", 0, 0, 0.5], ["Au", "2g", 0, 0.5, 0.8505], ["Zn", "1b", 0.5, 0.5, 0], ["Zn", "2g", 0, 0.5, 0.6344]], "relaxed_in": "r²SCAN", "starting_structure": "a calculated one from the Alexandria database"}, "ground_state": {"method": "r²SCAN", "program": "dft", "energy_above_hull_meV_per_atom": 77, "magnetic_order": "none"}, "notes_on_the_results": {"notes": ["The plasma frequency is 5.99 eV in the ab plane and 4.30 along c, with a root mean square of 5.48. On their own k-mesh, these sums have 0.46 states per eV and atom at the Fermi level.", "The resistivity times λ is 10.1 × 10⁻¹⁶ Ω m² in the ab plane and 18.5 along c, with a harmonic mean of 11.9."]}, "run_times": {"this_property": ["r²SCAN single point with band energies (10 atoms, 256 k-points, bands at 50 k-points): 37 s on 4 vCPUs (Intel Xeon).", "r²SCAN single point with band energies, 6 runs (10 atoms, 256 k-points): from 9 s (bands at 105 k-points) to 58 s (bands at 320 k-points) on 16 vCPUs, summing to 3.7 min.", "BoltzTraP2, band interpolation and Boltzmann transport, 4 runs (10 atoms, 9 bands): from 7 s (50 irreducible k-points) to 10 s (654 irreducible k-points) on 4 vCPUs (AMD EPYC), summing to 34 s.", "Together these used 64 vCPU-minutes."]}}